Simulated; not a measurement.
{"formula": "Sc5Ga2Ge", "space_group": "I4/mcm", "property": "Bader charges", "method": {"name": "r²SCAN, with Bader's analysis of the density", "program": "our DFT code", "known_error": "In our tests on over 100 crystals, our DFT code's and VASP's mean charges of an element differed by 0.01 e in the median, and by about 0.3 e at most, in perchlorates, where our DFT code's match a calculation with all the electrons."}, "notes": ["Sites are numbered by element in the order of the structure's list, and are given only where an element's atoms differ by 0.05 e or more.", "A Bader charge is not an oxidation state: in a salt it's usually smaller, and in an alloy it also counts how the atoms share the space.", "Our own script averages the atoms' charges, and gives any maximum of the density on a bond between two like atoms of a non-metal or metalloid to those atoms.", "Electrons between the atoms, as in an electride, count as an atom's unless the density has a maximum there."], "caution": "The crystal's structure or ground state is in some doubt; see the notes after the results.", "structure": {"cell": {"a": 7.209, "c": 12.589}, "sites": [["Sc", "4c", 0, 0, 0], ["Sc", "16l", 0.1638, 0.6638, 0.1483], ["Ga", "8h", 0.3701, 0.8701, 0], ["Ge", "4a", 0, 0, 0.25]], "relaxed_in": "r²SCAN", "starting_structure": "a calculated one from the Alexandria database"}, "values": {"mean_charges_e": {"Sc": 1.34, "Ga": -2.03, "Ge": -2.41}, "charges_of_unlike_sites_e": {"Sc1": 1.44, "Sc2": 1.32}, "mean_basin_volumes_Å3": {"Sc": 13.7, "Ga": 28.7, "Ge": 35.6}, "electrons_outside_the_atoms_per_formula_unit": 0.25}, "ground_state": {"method": "r²SCAN", "program": "our DFT code", "energy_above_hull_meV_per_atom": 40, "magnetic_order": "ferromagnetic", "kind_of_order_is_decided_in_this_method": false}, "notes_on_the_results": {"notes": ["The density has maxima away from the nuclei, whose 0.25 electrons per formula unit belong to no atom.", "The remaining notes are on the crystal's structure and ground state.", "The magnetic order is undecided, since the lowest states are too close to rank with confidence. DFT often gives a metal weak moments that the real one lacks, so this one's may not be real."]}, "run_times": {"this_property": ["Our DFT code, r²SCAN single point with Bader charges (16 atoms, 288 k-points, spin-polarised): 38 s on 16 vCPUs (AMD EPYC)."]}}